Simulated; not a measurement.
{"formula": "La6IrP2Se3", "space_group": "C2/m", "property": "relaxed structure and formation energy", "method": {"name": "r²SCAN+rVV10", "program": "dft"}, "notes": ["A learned potential took the relaxation's first steps, and DFT finished it. No distortion of lower symmetry was looked for, except any that an order of spins or orbitals brings, so the crystal may be unstable against one.", "The values with spin–orbit coupling rest on a further run, with no atom moved. All the others leave it out.", "The hull is built from a list of measured and predicted phases of these elements, in the same method. Most of those were relaxed by a learned potential and then loosely by DFT, which in a few left the potential's cell as it was.", "In our tests the cohesive energies of 22 transition metals missed by 0.4 eV per atom on average, and a compound carries its elements' errors in proportion.", "The states at the Fermi level are averaged over about 0.1 eV.", "A label such as La1 counts that element's sites, in the structure's order.", "Our list of phases has no other structure of this formula, so none was compared."], "structure": {"cell": {"a": 18.647, "b": 4.246, "c": 8.692, "beta": 104.09}, "sites": [["La", "4i", 0.158, 0, 0.09], ["La", "4i", 0.1707, 0, 0.5759], ["La", "4i", 0.4976, 0, 0.7619], ["Ir", "2a", 0, 0, 0], ["P", "4i", 0.334, 0, 0.6639], ["Se", "2c", 0, 0, 0.5], ["Se", "4i", 0.3302, 0, 0.1662]], "relaxed_in": "r²SCAN+rVV10", "before_relaxation": {"source": "a calculated one from the Alexandria database", "space_group": "C2/m", "cell": {"a": 18.724, "b": 4.26, "c": 8.714, "beta": 104.07}, "sites": [["La", "4i", 0.1592, 0, 0.0913], ["La", "4i", 0.1709, 0, 0.5751], ["La", "4i", 0.4971, 0, 0.7616], ["Ir", "2a", 0, 0, 0], ["P", "4i", 0.3339, 0, 0.6642], ["Se", "2c", 0, 0, 0.5], ["Se", "4i", 0.3306, 0, 0.1669]]}}, "values": {"formation_energy_eV_per_atom": -1.901, "energy_above_hull_meV_per_atom": 26, "cohesive_energy_eV_per_atom": 5.92, "band_gap_eV": 0.0, "states_at_fermi_level_per_eV_per_atom": 0.46, "unenhanced_sommerfeld_coefficient_mJ_per_K2_per_mol_of_atoms": 1.08, "density_g_per_cm3": 6.59, "volume_Å3_per_atom": 27.81, "magnetic_order": "none", "formation_energy_with_spin_orbit_eV_per_atom": -1.895, "band_gap_with_spin_orbit_eV": 0.0, "states_at_fermi_level_with_spin_orbit_per_eV_per_atom": 0.46, "dimensions_of_bonding": 3, "is_polar": false, "nearest_neighbours_Å": {"La–Ir": 2.86, "La–P": 2.95, "La–Se": 3.09}, "neighbours": {"La1": "1 Ir at 2.86 Å, 2 P at 2.99 Å and 3 Se at 3.12 Å", "La2": "3 P (1 at 2.95 and 2 at 2.96 Å) and 3 Se at 3.09 Å [LaP₃Se₃ octahedron]", "La3": "2 Ir at 2.96 Å, 1 P at 2.96 Å and 3 Se at 3.12 Å", "Ir": "6 La (2 at 2.86 and 4 at 2.96 Å) [octahedron]", "P": "6 La (1 at 2.95, 3 at 2.96 and 2 at 2.99 Å)", "Se1 and Se2": "6 La at 3.09 to 3.12 Å"}, "lowest_mixture_of_other_formulas": [{"formula": "La3PSe2", "space_group": "C2/m", "share_of_atoms": 0.5, "formation_energy_eV_per_atom": -2.187, "structure_is_by_analogy": true}, {"formula": "La2PSe", "space_group": "R-3m", "share_of_atoms": 0.333, "formation_energy_eV_per_atom": -2.127, "structure_is_from": "Alexandria"}, {"formula": "LaIr", "space_group": "P6_3/mmc", "share_of_atoms": 0.167, "formation_energy_eV_per_atom": -0.748, "structure_is_from": "Alexandria"}], "energy_above_that_mixture_meV_per_atom": 26}, "notes_on_the_results": {"notes": ["Through its 2 P and 3 Se, La1 shares edges with 8 La, and corners with 9 La (La–P/Se–La 84 to 179°). Through its 3 P and 3 Se, La2 shares edges with 12 La, and corners with 6 La (La–P/Se–La 176 to 180°). Through its 1 P and 3 Se, La3 shares edges with 5 La, and corners with 10 La (La–P/Se–La 84 to 180°). That count leaves out Ir.", "The formation energy is relative to double hcp La, fcc Ir, black P (measured enthalpies usually start from red P or else from white P, which lies higher) and trigonal Se.", "No lower state came from starting with parallel or opposed spins."], "on_the_method": {"known_error": "On compounds with a large volume per atom in our tests, it missed measured formation enthalpies by 0.06 eV per atom and volumes by 1.7% on average. Its competing phases and elements may have used any of our builds. Put on one zero, their energies agreed within 0.13 meV per atom in nine of ten, but about one magnetic run in fifty ended in another state."}}, "run_times": {"relaxation_and_ground_state": ["The learned potential PET-MAD, first guess at the structure, which DFT may not use (12 atoms): 12 s on 4 vCPUs (AMD EPYC).", "r²SCAN+rVV10 single point (12 atoms, 36 k-points, spin-polarised): 29 s on 4 vCPUs (AMD EPYC).", "r²SCAN+rVV10 single point, 12 runs: from 7 s (12 atoms, 108 k-points, light settings) to 57 s (24 atoms, 60 k-points, spin-polarised, light settings) on 16 vCPUs, summing to 4.1 min.", "r²SCAN+rVV10 relaxation (12 atoms, 135 k-points, 5 steps): 18 s on 16 vCPUs (AMD EPYC).", "r²SCAN+rVV10 single point with band energies (12 atoms, 135 k-points, bands at 204 k-points): 24 s on 16 vCPUs (AMD EPYC).", "r²SCAN+rVV10 single point with density of states (12 atoms, 80 k-points, 640-point k-mesh for the density of states): 21 s on 16 vCPUs (AMD EPYC).", "r²SCAN+rVV10+SOC single point with density of states (12 atoms, 80 k-points, 640-point k-mesh for the density of states): 85 s on 16 vCPUs (AMD EPYC).", "Together these used 1.8 vCPU-hours."]}}